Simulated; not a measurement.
{"formula": "NiTa2O6", "space_group": "P4_2/mnm", "property": "relaxed structure and ground state", "method": {"name": "vdW-DF2", "program": "VASP 6.6.1", "in_general": "The crystal is relaxed with density functional theory in VASP, a plane-wave PAW code, using vdW-DF2, a nonlocal van der Waals functional, with spin. DFT starts from a learned potential's guess (PET-MAD or PET-OMat) where that lies near the starting structure, and from the starting structure too where the guess goes far. A few collinear magnetic orders are tried wherever a moment survives, and the relaxation keeps the starting symmetry unless such an order lowers it. All this is at 0 K, for perfectly ordered crystals, without zero-point energy, spin–orbit coupling or a Hubbard U. VASP gives the energies, forces and stresses, and our own optimiser moves the atoms and the cell, with the stress corrected for the finite cutoff.", "caveats": ["This functional's exchange is a GGA's, which makes a magnetic insulator's gap far too narrow, or closes it. In our test rev-vdW-DF2 gave NiCl₂ 1.0 eV, where HSE06 gave 4.2."]}, "notes": ["This functional's exchange is a GGA's, which makes a magnetic insulator's gap far too narrow, or closes it. In our test rev-vdW-DF2 gave NiCl₂ 1.0 eV, where HSE06 gave 4.2."], "structure": {"cell": {"a": 4.843, "c": 9.325}, "sites": [["Ni", "2a", 0, 0, 0], ["Ta", "4e", 0, 0, 0.3311], ["O", "4f", 0.3112, 0.3112, 0], ["O", "8j", 0.2966, 0.2966, 0.3242]], "relaxed_in": "vdW-DF2", "starting_structure": "a measured one from the Crystallography Open Database", "before_relaxation": {"space_group": "P4_2/mnm", "cell": {"a": 4.722, "c": 9.15}, "sites": [["Ni", "2a", 0, 0, 0], ["Ta", "4e", 0, 0, 0.3316], ["O", "4f", 0.307, 0.307, 0], ["O", "8j", 0.297, 0.297, 0.327]]}}, "values": {"volume_Å3_per_atom": 12.15, "density_g_per_cm3": 7.85, "formation_energy_eV_per_atom": -2.728, "band_gap_eV": 1.66, "least_direct_gap_eV": 1.68, "magnetic_order": "antiferromagnetic", "net_spin_moment_μB_per_formula_unit": 0.0, "largest_atomic_spin_moment_μB": 1.57}, "measured": ["Measured at an unlisted temperature: a = 4.722 Å and c = 9.150 Å (Müller-Buschbaum and Wichmann, Zeitschrift für anorganische und allgemeine Chemie, 1986; COD 2002356). The relaxed volume is 7.2% larger. In the measured cell, the relaxed fractional coordinates put every atom within 0.03 Å of its measured place."], "notes_on_the_results": {"notes": ["Relaxed NiTa₂O₆: space group P4_2/mnm, 18 atoms in the primitive cell, 12.15 Å³ per atom, 7.85 g/cm³", "Neighbours: Ni has 6 O (2 at 2.13 and 4 at 2.15 Å) [NiO₆ octahedron, angles 81 to 99°]. Ta has 6 O (2 at 2.01, 2 at 2.03 and 2 at 2.04 Å) [TaO₆ octahedron, angles 79 to 97°]. O1 has 2 Ta at 2.04 Å and 1 Ni at 2.13 Å. O2 has 2 Ta at 2.01 and 2.03 Å and 1 Ni at 2.15 Å. The shortest Ni–Ta distance is 3.09 Å and Ta–Ta 3.15 Å.", "Formation energy: −2.728 eV per atom, from ferromagnetic fcc Ni (space group Fm-3m), bcc Ta (space group Im-3m) and O₂ molecules.", "Magnetism: antiferromagnetic, with no net moment. Spins are opposed in half of the Ni–Ni pairs at 4.84 Å and in half at 5.78 Å. The spins form (100) layers 2.4 Å apart, two up and two down. The moments within atomic spheres, whose radii are about 0.4 of each atom's shortest bond and so grow with it, are Ni ±1.57, O1 ±0.03, O2 ±0.05 μB.", "This is the lowest state found from six collinear starts. On the structure relaxed from parallel spins, rougher runs with fewer k-points give the states these energies in meV per Ni, by the share of Ni–Ni pairs that are opposed: this order (half at 4.84 Å and half at 5.78 Å), −10.8; none at 4.84 Å and half at 5.78 Å, −0.6; none at 4.84 Å and all at 5.78 Å, −0.5; parallel, 0; all at 4.84 Å and half at 5.78 Å, +1.5. With the full k-points, and relaxed only where that promised a gain, this state lies 10.7 meV per Ni below parallel spins. Relaxing this order promised next to no gain, so its structure is the one to which the parallel start relaxed. The list leaves out the state without moments, which lies at +939.", "Band gap (vdW-DF2): 1.66 eV, indirect. The least direct gap is 1.68 eV. That is in the zone of the magnetic cell, which is twice as large as the crystal's primitive cell and folds its bands."]}, "run_times": {"this_calculation": ["VASP, vdW-DF2 single point, 13 runs: from 41 s (18 atoms, 18 k-points, light settings) to 12 min (36 atoms, 64 k-points, spin-polarised) on 32 vCPUs, summing to 38 min.", "The learned potential PET-OMat, finite-difference Hessian to precondition DFT's relaxation (18 atoms): 14 s on 4 vCPUs (Intel Xeon).", "VASP, vdW-DF2 relaxation (18 atoms, 32 k-points, spin-polarised, 4 steps): 5.2 min on 32 vCPUs (AMD EPYC).", "VASP, vdW-DF2 single point with band energies (36 atoms, 64 k-points, bands at 105 k-points, spin-polarised): 78 min on 32 vCPUs (Intel Xeon).", "Together these used 65 vCPU-hours."]}}